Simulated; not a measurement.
{"formula": "CaGeWO6", "space_group": "P-31c", "property": "electric field gradients and quadrupole couplings", "method": {"name": "r²SCAN", "program": "dft", "known_error": "In our tests on 74 crystals, 83 quadrupole couplings of various elements lay typically 10% from the measured ones, and within 25% four times in five, though small ones can be far off."}, "notes": ["The gradients are for atoms at rest. Vzz is the tensor's principal value of largest size. A coupling is the size of eQVzz/h, for the isotope's tabulated quadrupole moment Q (Stone, IAEA, INDC(NDS)-0833, 2021).", "Spin–orbit coupling is left out, which can move the gradients at and beside W. In our tests it moved some heavy elements' by next to nothing, and Bi's in Bi₂Se₃ by over half.", "We haven't compared a gradient at W with measurement, so the known error doesn't cover it.", "The remaining notes are on the crystal's structure and ground state.", "In a wide-gap oxide of Ti, V, Nb, Ta, Mo or W, the gap in r²SCAN is typically 0 to 15% below the measured edge of absorption, by our tests."], "values": {"sites": {"Ca": {"Vzz_1e21_V_per_m2": -0.67, "asymmetry": 0.0, "isotope": "43Ca", "quadrupole_coupling_size_MHz": 0.666, "highest_NQR_line_MHz": 0.143}, "Ge": {"Vzz_1e21_V_per_m2": -0.45, "asymmetry": 0.0, "isotope": "73Ge", "quadrupole_coupling_size_MHz": 2.14, "highest_NQR_line_MHz": 0.356}, "W": {"Vzz_1e21_V_per_m2": 11.5, "asymmetry": 0.0}, "O": {"Vzz_1e21_V_per_m2": 4.02, "asymmetry": 0.64, "Vzz_axis": "at 21° to its shortest bond (to Ge)", "isotope": "17O", "quadrupole_coupling_size_MHz": 2.49, "highest_NQR_line_MHz": 0.698}}}, "structure": {"cell": {"a": 5.062, "c": 10.021}, "sites": [["Ca", "2b", 0, 0, 0], ["Ge", "2c", "1/3", "2/3", 0.25], ["W", "2d", "2/3", "1/3", 0.25], ["O", "12i", 0.004, 0.3786, 0.1448]], "relaxed_in": "r²SCAN", "starting_structure": "a calculated one from the Alexandria database"}, "ground_state": {"method": "r²SCAN", "program": "dft", "energy_above_hull_meV_per_atom": 92, "magnetic_order": "none"}, "notes_on_the_results": {"notes": ["By Löwdin's projections, O's p orbital along the axis of Vzz holds 1.59 electrons, and the two across it 1.69 each on average. These counts move charge from anions to cations, so they compare only between sites with like neighbours, and to about 0.03 electron. In our tests an imbalance of under 0.2 electron followed the gradient poorly."]}, "run_times": {"this_property": ["r²SCAN single point with electric field gradients (18 atoms, 256 k-points): 13 s on 4 vCPUs (AMD EPYC).", "r²SCAN single point (18 atoms, 256 k-points): 21 s on 4 vCPUs (AMD EPYC).", "Together these used 2.3 vCPU-minutes."]}}